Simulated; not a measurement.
{"material": "amorphous SiO₂/largely crystalline HfO₂ with an oxide layer of 75% Ta and 25% Sr", "family": "dipole layers between amorphous silica and largely crystalline hafnia", "design": {"dopant": "Ta", "codopant": "Sr", "share": 25}, "added_cations_1e14_per_cm2": {"Sr": 1.81, "Ta": 5.44}, "method": "Learned potentials made this structure. NEP89 quenched the two films, and PET-MAD relaxed them, and then, with every mass set to 25 u, melted the middle of the stack at 5000 K, held it at 3200 K for 4.5 ps, cooled it to 1400 K in 9 ps and then to 100 K, and relaxed it. r²SCAN in our DFT code at 500 eV (PAW, Γ point, dipole correction) then relaxed it for up to 12 steps, towards 0.12 eV/Å. Atoms tagged 0 stayed where the potentials put them, and those tagged 2 moved as one body. The undoped stacks' and crystalline oxides' values were calculated beforehand in our DFT code, with the same PAW files. A threshold shift is the vacuum step of a blank, which is the same stack with a layer of HfO₂, less this stack's.", "check_against_measurements": {"summary": "This method missed its check against measured shifts twice. At first, against the stack with no layer, only three of La, Al, Y, Mg and Sc had the right sign, where four were asked. The blank was brought in after that, and Ti, Ta, Sr and three lanthanides were tried, the last with Y standing in for them in the melt. Differences between layers were then 0.32 V off (root mean square), where 0.25 was allowed and predicting no change gives 0.44. Against the blank, ten of the 11 shifts were too negative, and two of the three measured as positive weren't reproduced. The most negative shift was about twice the largest reported for it, and for the four new elements with negative measured shifts, differences were no better than predicting none. So the check supports a large change's direction, and not its size. Most measured doses are unknown, and two values are inferred from abstracts. The other elements, and the gap, thickness and energy, are unchecked.", "properties": {"threshold shift": {"bar": "missed, with differences between layers 0.32 V off, where 0.25 was allowed and predicting no change gives 0.44, and two of three measured positive shifts not reproduced", "least_change_taken_as_resolved": "0.75 V"}}}, "limits": "There is no silicon channel, gate metal or fixed charge, and the layer was put at the interface by hand. The potentials have no explicit long-range electrostatics. PET-MAD's energies favour large dipoles more than r²SCAN's do, so it probably exaggerates differences between layers. The slab's free faces can set its gap. The melt's height is fixed by an assumed volume for each oxide, which the added thickness mostly repeats.", "zero_of_the_shifts": "The blank only adds HfO₂ to HfO₂, which should shift nothing, yet its vacuum step lies 0.26 ± 0.05 V from that of the stack with no layer, for an unknown cause. So the zero of these shifts is unsure by about that much, and those from the blank were mostly more negative than the measured ones.", "cells": 127, "threshold_shift_V": {"mean": -0.465, "standard_error": 0.065}, "added_thickness_angstrom": {"mean": 3.09, "standard_error": 0.023}, "slab_gap_r2SCAN_plus_HSE06_opening_eV": {"mean": 4.748, "standard_error": 0.056}, "energy_per_cation_from_crystalline_oxide_eV": {"mean": -0.347, "standard_error": 0.029}, "single_cells_shifts_V": [-0.72, -2.47, -0.78, -0.68, -0.81, -0.15, -2.19, -0.97, -0.82, -0.98, -1.54, 0.31, -0.23, -0.27, -1.01, -1.89, -0.39, -0.12, 0.59, -1.7, -1.08, -0.71, -0.71, -0.68, 0.4, -0.92, -1.08, 0.82, -0.31, 0.95, -0.57, -0.78, 0.21, 0.26, -1.06, -1.34, 0.26, -0.51, -2.03, 0.2, -0.63, -1.09, -0.3, -1.47, 0.3, 0.39, 0.53, -0.2, 0.37, -0.4, -0.09, -1.69, 0.71, -0.16, 0.28, 0.85, 0.38, -0.72, -0.1, -0.21, -0.52, -0.1, 0.56, -0.84, -0.83, 0.24, -1.36, -1.4, -0.34, -1.74, 0.89, 1.34, -0.4, -0.75, 0.85, -0.97, 0.09, -1.03, -0.1, -0.49, 0.26, -0.81, -1.31, 0.33, -0.97, -0.81, -0.49, -1.61, -0.33, -0.63, -1.0, -0.03, -0.65, -0.09, -0.38, -1.05, -0.83, -1.02, -1.24, -0.97, -0.54, -0.42, 0.03, 0.16, 0.19, -0.82, -0.43, -0.75, -1.59, -0.89, -0.04, -0.12, -1.2, -0.62, -2.05, -0.26, 0.12, -0.43, -0.6, 0.05, 0.77, 1.12, -0.4, -0.08, -0.49, 0.14, -0.6], "report": "Means over 127 cells, each ± its standard error. Of its oxygens, 37% also bind Si and 46% Hf. Its depths have a standard deviation of 1.6 Å.\nTa: effective coordination number 5.0, with Ta–O bonds of 1.94 Å. Of its oxygens, 23% also bind Si and 57% Hf. Its depths have a standard deviation of 1.7 Å.\nAgainst the stack with no layer, Si–O–Si bridges change by −0.2 ± 0.2 a cell, and oxygens on just one Si by +0.5 ± 0.3. Against the blank, whose HfO₂ itself opens about two bridges, they change by +1.9 ± 0.2 and −3.6 ± 0.4.\nThickness added to the stack with no layer: +3.09 ± 0.02 Å. The melt was held 3.03 Å taller, by an assumed 41.8 Å³ for each added cation with its oxygen, so this thickness mostly repeats an input.\nGap of the whole slab: 4.75 ± 0.06 eV, against 5.09 in the blank. It is r²SCAN's mean of 3.67 eV, plus the 1.08 eV that HSE06 adds in 4 of the cells.\nIn r²SCAN the highest filled state lies 95% on O, with 31% in the two unmelted outer layers. In r²SCAN the lowest empty state lies 52% on Ta, 37% on O, 10% on Hf, with 5% in the two unmelted outer layers. A state's shares are as our DFT code divides it among the atoms, and another division would give other shares.\nEnergy to take in a cation from SrO (space group 225, relaxed in r²SCAN in VASP) and Ta₂O₅ (space group 15, relaxed in r²SCAN in VASP): −0.35 ± 0.03 eV. It includes what the fast quench leaves in the glass.\nr²SCAN's root mean square force on the melted atoms was 0.19 eV/Å before it relaxed them. The largest force left in a cell has a median of 0.10 eV/Å, and is at most 1.93.", "run_times": ["melt and quench of 2 cells with the learned potential PET-MAD, 64 runs (169 atoms): 2,132 to 3,980 s each on 4 vCPUs (AMD EPYC, Intel Xeon).", "r²SCAN relaxation in our DFT code, 128 runs (169 atoms): 130 to 752 s each on 16 vCPUs (AMD EPYC, Intel Xeon).", "HSE06 single point in our DFT code, 4 runs (169 atoms): 419 to 652 s each on 16 vCPUs (AMD EPYC)."]}